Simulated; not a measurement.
{"material": "TaNi₃ on Ga₂AsP(001)", "family": "metallic compounds on III–V and II–VI semiconductors", "design": {"semiconductor": "Ga2AsP", "face": "(001)", "contact": "TaNi3"}, "name": "TaNi₃ on Ga₂AsP(001)", "semiconductor": "Ga2AsP", "semiconductor_face": "(001)", "contact": "TaNi3", "contact_structure": "relaxed from COD 1522612", "contact_space_group": "I4/mmm", "spin": "none, so any magnetic order is left out", "terminating_element": null, "segregated_element": null, "method": "Periodic cells of alternating semiconductor and contact, each with two interfaces and its own orientation of the contact, which takes the strain. The learned potential PET-MAD chose each cell's endings and arrangement. Our DFT code then relaxed all but the semiconductor's middle in r²SCAN (PAW, 480 eV). A barrier joins r²SCAN's Fermi level to the bulk's HSE06 band edges through the electrostatic potential in that middle, with spin–orbit coupling in the valence edge. It and the interface energy are means of the cell's two interfaces. The interface energy is against the bulk semiconductor and the strained contact, whose strain energy is the learned potential's, at the chemical potentials given, which are in the middle of any range that is left free, and against the pure element for any added atoms. That with no reservoir has each cell at the potentials that favour it least, of those that the two crystals allow with the difference between the two mixed elements held as given. A relaxation has settled once its forces are under 0.12 eV/Å and the next step promises under 0.03 eV, or once they are under 0.35 eV/Å and two steps have gained under 0.03 eV.", "check_against_measurements": {"summary": "This method failed its comparison with measurements on such contacts. Against 47 published barriers of cleanly laid contacts on III–V crystals, nearly all pure metals and two on an antimony-covered face, it was 0.30 eV off (root mean square), and 0.19 eV too low on average. The difference between two contacts on one crystal was 0.22 eV off, which is worse than the 0.17 eV of predicting none, though the difference between two semiconductors under one metal did beat that. These compounds, the ordered alloys and interface energies are unchecked. So these values are this method's, and aren't known to be a real contact's.", "properties": {}}, "notes": ["arsenic's chemical potential is against its layers as r²SCAN relaxed them, which lie much further apart than in grey arsenic", "every interface is clean and at 0 K; the search lets the outer 3 to 4 Å of each crystal mix, which for a reactive metal can take up most or all of the contact, as that may be only 11 Å thick", "the search is short and can miss the lowest arrangement, and the barriers have no image lowering or band bending", "the k-mesh is shifted to leave out the zone's centre, so states at a band's very edge aren't sampled; a negative barrier means that the Fermi level lies in the band, and its size is rough", "VASP supplied the band edges' small steps from the k-mesh to the true extrema, and the spin–orbit shift", "the two mixed elements' chemical potentials differ as the energies of formation of GaAs and GaP do, or as nearly as the contact allows", "Ga₂AsP is an ordered crystal, which stands for the alloy with equal parts"], "caution": "Some of these results are doubtful; see the notes after them.", "electron_barrier_eV": 1.04, "hole_barrier_eV": 0.77, "hse06_band_gap_eV": 1.81, "interface_energy_J_per_m2": 0.92, "interface_energy_with_no_reservoir_J_per_m2": 1.34, "values_are": "means over the cells", "cells_without_a_result": 0, "barrier_standard_error_eV": 0.11, "barrier_standard_error_is": "from the difference between a cell's two interfaces", "chemical_potentials_against_the_elements_eV": {"Ga": -0.44, "As": -0.44, "P": -0.59, "Ta": -0.68, "Ni": -0.23}, "cells": [{"contact_face": "(001)", "contact_strains_percent": [-2.3, -2.3], "area_angstrom2": 61.8, "formula": "As17Ga33Ni54P20Ta15", "electron_barrier_eV": 0.95, "hole_barrier_eV": 0.86, "interface_energy_J_per_m2": 1.13, "rough_electron_barriers_at_the_semiconductors_upper_and_lower_faces_from_the_field_in_its_middle_eV": [0.74, 1.16], "k_mesh": [4, 4, 1], "largest_force_eV_per_angstrom": 0.046, "relaxation_settled": true, "thickest_mixed_layer_angstrom": 0.7, "contact_atoms": 69, "contact_atoms_over_3.6_angstrom_from_the_semiconductors": 38, "structure_from_the_learned_potential": {"lattice_angstrom": [[7.861, 0.0, 0.0], [0.0, 7.861, 0.0], [-0.905, 0.05, 36.884]], "species": ["Ta", "Ta", "Ni", "Ni", "Ta", "Ta", "Ni", "Ni", "Ta", "Ni", "Ni", "Ni", "Ni", "Ni", "Ni", "P", "Ni", "Ni", "Ni", "Ni", "P", "P", "P", "Ga", "Ga", "Ga", "Ga", "As", "As", "As", "As", "Ga", "Ga", "Ga", "Ga", "P", "P", "P", "P", "Ga", "Ga", "Ga", "Ga", "As", "As", "As", "As", "Ga", "Ga", "Ga", "Ga", "P", "P", "P", "P", "Ga", "Ga", "Ga", "Ga", "As", "As", "As", "As", "Ga", "Ga", "Ga", "Ga", "P", "P", "P", "P", "Ga", "Ga", "Ga", "Ga", "As", "As", "As", "As", "Ga", "Ga", "Ga", "Ga", "Ga", "As", "P", "P", "P", "P", "Ni", "Ni", "Ni", "Ni", "Ni", "Ni", "Ni", "Ni", "Ni", "Ni", "Ni", "Ni", "Ni", "Ni", "Ni", "Ta", "Ta", "Ta", "Ta", "Ta", "Ni", "Ni", "Ni", "Ni", "Ni", "Ni", "Ni", "Ni", "Ni", "Ni", "Ni", "Ni", "Ni", "Ni", "Ni", "Ta", "Ta", "Ta", "Ta", "Ta", "Ni", "Ni", "Ni", "Ni", "Ni", "Ni", "Ni", "Ni", "Ni", "Ni"], "cartesian_positions_angstrom": [[7.642, 2.357, -15.654], [4.508, 0.876, -15.652], [3.716, 6.384, -15.62], [2.155, 1.608, -15.6], [6.06, 5.547, -15.586], [2.915, 4.031, -15.581], [0.556, 4.751, -15.578], [6.849, 0.031, -15.535], [1.367, 7.045, -15.484], [5.325, 3.227, -15.49], [5.118, 7.14, -13.768], [4.421, 4.885, -13.714], [6.027, 1.649, -13.704], [3.716, 2.55, -13.694], [2.928, 0.267, -13.668], [1.506, 2.572, -13.666], [7.514, 6.259, -13.629], [7.25, 3.856, -13.626], [0.462, 0.694, -13.536], [1.792, 4.618, -12.998], [1.698, 6.782, -12.562], [5.496, 3.415, -12.499], [6.48, 7.845, -12.36], [3.973, 7.828, -11.464], [0.18, 4.048, -11.292], [3.446, 4.042, -11.28], [0.343, 7.786, -10.791], [3.848, 1.958, -9.908], [3.929, 5.952, -9.81], [0.082, 2.076, -9.738], [7.835, 5.777, -9.56], [5.848, 1.985, -8.424], [2.019, 1.961, -8.28], [2.022, 5.888, -8.267], [5.815, 5.888, -8.256], [5.878, 0.036, -6.991], [5.871, 3.9, -6.969], [1.969, 7.859, -6.943], [1.998, 3.922, -6.938], [0.0, 0.0, -5.61], [7.861, 3.931, -5.61], [3.93, 7.862, -5.61], [3.93, 3.931, -5.61], [0.0, 1.965, -4.171], [0.0, 5.896, -4.171], [3.93, 1.965, -4.171], [3.93, 5.896, -4.171], [5.896, 1.965, -2.731], [5.896, 5.896, -2.731], [1.965, 1.965, -2.731], [1.965, 5.896, -2.731], [5.896, 0.0, -1.39], [5.896, 3.931, -1.39], [1.965, 7.862, -1.39], [1.965, 3.931, -1.39], [0.0, 0.0, -0.048], [7.861, 3.931, -0.048], [3.93, 7.862, -0.048], [3.93, 3.931, -0.048], [0.0, 1.965, 1.39], [0.0, 5.896, 1.39], [3.93, 1.965, 1.39], [3.93, 5.896, 1.39], [5.896, 1.965, 2.83], [5.896, 5.896, 2.83], [1.965, 1.965, 2.83], [1.965, 5.896, 2.83], [5.896, 0.0, 4.172], [5.896, 3.931, 4.172], [1.965, 7.862, 4.172], [1.965, 3.931, 4.172], [0.0, 0.0, 5.513], [7.861, 3.931, 5.513], [3.93, 7.862, 5.513], [3.93, 3.931, 5.513], [-0.308, 1.995, 6.992], [0.126, 5.936, 6.952], [3.773, 1.923, 6.981], [4.283, 5.873, 6.961], [2.216, 5.609, 8.072], [1.71, 2.194, 8.223], [5.566, 1.89, 8.646], [6.248, 6.07, 8.681], [2.028, 4.003, 9.999], [2.789, 6.572, 10.312], [5.948, 0.09, 10.3], [4.541, 3.231, 10.468], [7.376, 4.828, 10.492], [1.269, 1.561, 10.499], [0.437, 3.216, 11.775], [3.616, 4.843, 11.771], [7.495, 0.854, 11.764], [4.424, 7.216, 11.799], [1.202, 5.619, 11.807], [2.85, 2.446, 11.806], [5.187, 1.655, 11.88], [6.728, 6.414, 11.885], [5.954, 4.029, 11.914], [2.018, 0.113, 11.91], [2.818, 6.386, 13.643], [1.235, 1.683, 13.652], [7.538, 4.805, 13.674], [4.374, 3.257, 13.68], [5.959, 0.103, 13.696], [2.027, 4.037, 13.756], [5.163, 5.618, 13.781], [6.746, 2.444, 13.782], [0.45, 7.176, 13.782], [3.604, 0.886, 13.788], [7.532, 0.886, 15.629], [4.381, 7.177, 15.632], [1.241, 5.6, 15.615], [5.957, 4.032, 15.621], [2.807, 2.466, 15.617], [5.17, 1.675, 15.631], [2.025, 0.103, 15.625], [6.742, 6.386, 15.626], [3.591, 4.823, 15.617], [0.457, 3.245, 15.62], [6.746, 2.454, 17.526], [3.597, 0.892, 17.524], [0.454, 7.17, 17.515], [5.17, 5.604, 17.522], [2.023, 4.037, 17.518], [7.526, 4.814, 17.528], [4.382, 3.252, 17.511], [1.241, 1.671, 17.534], [5.963, 0.094, 17.522], [2.809, 6.392, 17.529], [0.455, 3.243, 19.416], [5.172, 1.672, 19.395], [2.009, 0.097, 19.425], [6.746, 6.388, 19.442], [3.595, 4.816, 19.427], [5.946, 4.027, 19.417], [2.815, 2.491, 19.416], [7.537, 0.842, 19.442], [4.395, 7.177, 19.411], [1.231, 5.611, 19.433]]}, "structure_relaxed_in_r2scan": {"lattice_angstrom": [[7.861, 0.0, 0.0], [0.0, 7.861, 0.0], [-0.943, 0.045, 36.918]], "species": ["Ta", "Ta", "Ni", "Ni", "Ta", "Ta", "Ni", "Ni", "Ta", "Ni", "Ni", "Ni", "Ni", "Ni", "Ni", "P", "Ni", "Ni", "Ni", "Ni", "P", "P", "P", "Ga", "Ga", "Ga", "Ga", "As", "As", "As", "As", "Ga", "Ga", "Ga", "Ga", "P", "P", "P", "P", "Ga", "Ga", "Ga", "Ga", "As", "As", "As", "As", "Ga", "Ga", "Ga", "Ga", "P", "P", "P", "P", "Ga", "Ga", "Ga", "Ga", "As", "As", "As", "As", "Ga", "Ga", "Ga", "Ga", "P", "P", "P", "P", "Ga", "Ga", "Ga", "Ga", "As", "As", "As", "As", "Ga", "Ga", "Ga", "Ga", "Ga", "As", "P", "P", "P", "P", "Ni", "Ni", "Ni", "Ni", "Ni", "Ni", "Ni", "Ni", "Ni", "Ni", "Ni", "Ni", "Ni", "Ni", "Ni", "Ta", "Ta", "Ta", "Ta", "Ta", "Ni", "Ni", "Ni", "Ni", "Ni", "Ni", "Ni", "Ni", "Ni", "Ni", "Ni", "Ni", "Ni", "Ni", "Ni", "Ta", "Ta", "Ta", "Ta", "Ta", "Ni", "Ni", "Ni", "Ni", "Ni", "Ni", "Ni", "Ni", "Ni", "Ni"], "cartesian_positions_angstrom": [[7.677, 2.39, -15.647], [4.545, 0.88, -15.641], [3.755, 6.377, -15.578], [2.191, 1.626, -15.612], [6.097, 5.561, -15.601], [2.957, 4.041, -15.574], [0.616, 4.77, -15.553], [6.892, 0.047, -15.554], [1.417, 7.07, -15.507], [5.343, 3.235, -15.516], [5.191, 7.154, -13.756], [4.506, 4.859, -13.688], [6.088, 1.667, -13.721], [3.784, 2.54, -13.687], [2.978, 0.235, -13.705], [1.596, 2.589, -13.671], [7.584, 6.32, -13.681], [7.102, 3.961, -13.694], [0.503, 0.744, -13.624], [1.75, 4.66, -13.003], [1.677, 6.845, -12.517], [5.512, 3.357, -12.418], [6.601, 7.855, -12.402], [3.939, 7.818, -11.507], [0.149, 4.007, -11.342], [3.397, 4.068, -11.3], [0.364, 7.739, -10.718], [3.833, 1.965, -9.927], [3.92, 5.958, -9.809], [0.077, 2.061, -9.739], [7.81, 5.707, -9.551], [5.837, 1.988, -8.431], [2.018, 1.96, -8.278], [2.007, 5.876, -8.271], [5.798, 5.876, -8.245], [5.877, 0.034, -6.99], [5.866, 3.893, -6.956], [1.962, 7.853, -6.944], [1.998, 3.918, -6.928], [0.0, 0.0, -5.61], [7.861, 3.931, -5.61], [3.93, 7.862, -5.61], [3.93, 3.931, -5.61], [0.0, 1.965, -4.171], [0.0, 5.896, -4.171], [3.93, 1.965, -4.171], [3.93, 5.896, -4.171], [5.896, 1.965, -2.731], [5.896, 5.896, -2.731], [1.965, 1.965, -2.731], [1.965, 5.896, -2.731], [5.896, 0.0, -1.39], [5.896, 3.931, -1.39], [1.965, 7.862, -1.39], [1.965, 3.931, -1.39], [0.0, 0.0, -0.048], [7.861, 3.931, -0.048], [3.93, 7.862, -0.048], [3.93, 3.931, -0.048], [0.0, 1.965, 1.39], [0.0, 5.896, 1.39], [3.93, 1.965, 1.39], [3.93, 5.896, 1.39], [5.896, 1.965, 2.83], [5.896, 5.896, 2.83], [1.965, 1.965, 2.83], [1.965, 5.896, 2.83], [5.896, 0.0, 4.172], [5.896, 3.931, 4.172], [1.965, 7.862, 4.172], [1.965, 3.931, 4.172], [0.0, 0.0, 5.513], [7.861, 3.931, 5.513], [3.93, 7.862, 5.513], [3.93, 3.931, 5.513], [-0.316, 1.996, 6.992], [0.12, 5.935, 6.943], [3.778, 1.923, 6.982], [4.285, 5.869, 6.956], [2.216, 5.66, 8.096], [1.704, 2.113, 8.246], [5.562, 1.879, 8.665], [6.252, 6.076, 8.683], [2.022, 4.009, 9.981], [2.789, 6.627, 10.313], [5.948, 0.074, 10.26], [4.542, 3.258, 10.451], [7.375, 4.808, 10.478], [1.265, 1.524, 10.501], [0.445, 3.212, 11.764], [3.608, 4.854, 11.762], [7.475, 0.846, 11.764], [4.442, 7.226, 11.798], [1.203, 5.614, 11.79], [2.854, 2.46, 11.785], [5.178, 1.675, 11.888], [6.737, 6.395, 11.889], [5.954, 4.028, 11.909], [2.02, 0.117, 11.937], [2.821, 6.396, 13.664], [1.236, 1.683, 13.674], [7.539, 4.804, 13.688], [4.374, 3.266, 13.692], [5.961, 0.105, 13.691], [2.029, 4.043, 13.74], [5.162, 5.622, 13.775], [6.751, 2.447, 13.778], [0.445, 7.166, 13.782], [3.616, 0.906, 13.785], [7.536, 0.89, 15.635], [4.384, 7.182, 15.635], [1.243, 5.602, 15.617], [5.959, 4.035, 15.627], [2.812, 2.472, 15.622], [5.177, 1.679, 15.638], [2.029, 0.108, 15.624], [6.742, 6.39, 15.633], [3.591, 4.827, 15.619], [0.465, 3.248, 15.62], [6.752, 2.457, 17.551], [3.6, 0.894, 17.547], [0.458, 7.175, 17.539], [5.168, 5.608, 17.554], [2.024, 4.043, 17.545], [7.527, 4.82, 17.54], [4.385, 3.255, 17.531], [1.246, 1.677, 17.547], [5.964, 0.1, 17.544], [2.81, 6.398, 17.54], [0.458, 3.256, 19.442], [5.18, 1.682, 19.428], [2.018, 0.101, 19.444], [6.751, 6.39, 19.453], [3.588, 4.824, 19.454], [5.952, 4.038, 19.442], [2.813, 2.489, 19.439], [7.543, 0.855, 19.467], [4.39, 7.18, 19.436], [1.236, 5.617, 19.459]]}}, {"contact_face": "(110)", "contact_strains_percent": [6.0, 3.0], "area_angstrom2": 61.8, "formula": "As20Ga36Ni47P21Ta15", "electron_barrier_eV": 1.13, "hole_barrier_eV": 0.67, "interface_energy_J_per_m2": 0.7, "k_mesh": [4, 4, 1], "largest_force_eV_per_angstrom": 0.065, "relaxation_settled": true, "thickest_mixed_layer_angstrom": 2.2, "contact_atoms": 62, "contact_atoms_over_3.6_angstrom_from_the_semiconductors": 31, "structure_from_the_learned_potential": {"lattice_angstrom": [[-7.861, 0.0, 0.0], [-3.93, -7.861, 0.0], [0.287, 1.503, 38.881]], "species": ["Ta", "Ni", "Ta", "Ni", "Ni", "Ta", "Ni", "Ni", "Ni", "Ni", "Ni", "Ni", "Ni", "Ta", "Ta", "Ta", "P", "P", "Ni", "P", "Ni", "P", "Ni", "Ni", "Ga", "Ga", "Ga", "Ga", "As", "As", "As", "As", "Ga", "Ga", "Ga", "Ga", "P", "P", "P", "P", "Ga", "Ga", "Ga", "Ga", "As", "As", "As", "As", "Ga", "Ga", "Ga", "Ga", "P", "P", "P", "P", "Ga", "Ga", "Ga", "Ga", "As", "As", "As", "As", "Ga", "Ga", "Ga", "Ga", "P", "P", "P", "P", "Ga", "Ga", "Ga", "Ga", "As", "As", "As", "As", "Ga", "Ga", "Ga", "Ga", "P", "P", "P", "P", "Ga", "Ga", "Ga", "Ga", "Ni", "As", "As", "As", "As", "Ni", "Ni", "Ni", "Ni", "Ni", "P", "Ni", "Ni", "Ni", "Ta", "Ta", "Ta", "Ni", "Ni", "Ni", "Ni", "Ni", "Ni", "Ta", "Ta", "Ta", "Ni", "Ni", "Ni", "Ni", "Ni", "Ni", "Ni", "Ni", "Ni", "Ta", "Ta", "Ta", "Ni", "Ni", "Ni", "Ni", "Ni", "Ni", "Ni", "Ni", "Ni"], "cartesian_positions_angstrom": [[-3.992, -2.813, -16.546], [-3.986, -0.176, -16.469], [-7.935, -5.397, -16.41], [-7.943, -2.804, -16.403], [-4.012, -5.432, -16.433], [-0.04, -0.212, -16.402], [-9.908, -6.723, -15.373], [-5.894, -1.471, -15.307], [-5.912, -4.051, -15.297], [-2.104, -1.532, -15.286], [-2.117, -4.107, -15.243], [-5.92, -6.759, -15.273], [-3.961, -2.822, -14.035], [-4.032, -0.028, -14.001], [-7.988, -2.806, -13.948], [-3.935, -5.515, -13.964], [-7.017, -5.438, -13.829], [-0.963, -0.227, -13.759], [-6.701, 0.09, -13.276], [-5.695, -1.833, -13.132], [-9.153, -5.63, -13.357], [-2.249, -3.722, -12.826], [-5.829, -3.963, -12.801], [-2.309, -1.48, -12.682], [-7.727, -7.875, -11.319], [-4.188, -3.96, -11.171], [-11.522, -7.787, -11.154], [-7.495, -3.924, -11.178], [-3.971, -1.947, -9.768], [-7.846, -5.921, -9.805], [-7.899, -1.941, -9.777], [-3.924, -5.879, -9.689], [-2.008, -1.968, -8.324], [-5.926, -1.956, -8.3], [-5.92, -5.919, -8.286], [-9.791, -5.899, -8.302], [-1.954, -3.93, -6.968], [-5.905, -3.934, -6.964], [-5.892, 0.004, -6.954], [-5.903, -7.882, -6.954], [-7.861, -3.931, -5.61], [-3.93, -3.931, -5.61], [-7.861, -7.862, -5.61], [0.0, 0.0, -5.61], [-7.861, -1.965, -4.171], [-3.93, -1.965, -4.171], [-7.861, -5.896, -4.171], [-3.93, -5.896, -4.171], [-1.965, -1.965, -2.731], [-5.896, -1.965, -2.731], [-9.826, -5.896, -2.731], [-5.896, -5.896, -2.731], [-1.965, -3.931, -1.39], [-5.896, -3.931, -1.39], [-5.896, 0.0, -1.39], [-5.896, -7.862, -1.39], [-7.861, -3.931, -0.048], [-3.93, -3.931, -0.048], [-7.861, -7.862, -0.048], [0.0, 0.0, -0.048], [-7.861, -1.965, 1.39], [-3.93, -1.965, 1.39], [-7.861, -5.896, 1.39], [-3.93, -5.896, 1.39], [-1.965, -1.965, 2.83], [-5.896, -1.965, 2.83], [-9.826, -5.896, 2.83], [-5.896, -5.896, 2.83], [-1.965, -3.931, 4.172], [-5.896, -3.931, 4.172], [-5.896, 0.0, 4.172], [-5.896, -7.862, 4.172], [-7.861, -3.931, 5.513], [-3.93, -3.931, 5.513], [-7.861, -7.862, 5.513], [0.0, 0.0, 5.513], [-7.869, -1.974, 6.968], [-3.904, -1.964, 6.938], [-7.872, -5.889, 6.966], [-3.923, -5.899, 6.939], [-5.864, -1.966, 8.358], [-5.879, -5.92, 8.372], [-9.849, -5.821, 8.416], [-1.975, -2.007, 8.433], [-9.73, -7.85, 9.673], [-6.001, -3.949, 9.685], [-1.871, -0.005, 9.742], [-2.255, -3.911, 9.816], [-8.05, -3.929, 10.82], [-7.717, -0.07, 11.016], [-7.788, -7.8, 11.021], [-5.155, -4.028, 11.861], [-2.699, -3.883, 12.001], [-7.637, -2.083, 12.437], [-7.733, -5.784, 12.443], [-3.755, -1.89, 12.551], [-3.527, -5.997, 12.567], [-5.686, -5.531, 13.66], [-5.678, -2.564, 13.708], [-1.729, -2.257, 13.749], [-9.624, -7.839, 13.843], [-9.577, -5.29, 13.822], [-5.685, -7.834, 14.202], [-3.726, -1.222, 14.874], [-3.759, -6.603, 14.882], [-7.65, -3.905, 14.841], [-3.678, -3.909, 14.811], [-7.548, -1.327, 15.049], [-7.73, -6.495, 15.063], [-5.649, -5.219, 16.164], [-5.632, -2.64, 16.176], [-1.772, -2.61, 16.195], [-9.656, -5.191, 16.226], [-9.606, -7.84, 16.266], [-5.67, -7.847, 16.353], [-7.639, -3.912, 17.353], [-3.726, -1.312, 17.432], [-3.705, -6.518, 17.46], [-3.718, -3.912, 17.37], [-7.655, -1.296, 17.489], [-7.624, -6.528, 17.492], [-1.742, -2.613, 18.678], [-9.61, -7.844, 18.703], [-5.676, -5.212, 18.667], [-9.605, -5.213, 18.677], [-5.681, -2.615, 18.666], [-5.673, -7.843, 18.748], [-7.641, -6.519, 19.949], [-3.713, -3.917, 19.896], [-7.642, -1.3, 19.955], [-3.717, -6.527, 19.969], [-7.639, -3.913, 19.933], [-3.711, -1.294, 19.899], [-9.611, -5.22, 21.132], [-5.688, -2.621, 21.151], [-5.656, -7.84, 21.186], [-9.614, -7.843, 21.153], [-5.67, -5.221, 21.167], [-1.739, -2.625, 21.171]]}, "structure_relaxed_in_r2scan": {"lattice_angstrom": [[-7.861, 0.0, 0.0], [-3.93, -7.861, 0.0], [0.273, 1.489, 38.865]], "species": ["Ta", "Ni", "Ta", "Ni", "Ni", "Ta", "Ni", "Ni", "Ni", "Ni", "Ni", "Ni", "Ni", "Ta", "Ta", "Ta", "P", "P", "Ni", "P", "Ni", "P", "Ni", "Ni", "Ga", "Ga", "Ga", "Ga", "As", "As", "As", "As", "Ga", "Ga", "Ga", "Ga", "P", "P", "P", "P", "Ga", "Ga", "Ga", "Ga", "As", "As", "As", "As", "Ga", "Ga", "Ga", "Ga", "P", "P", "P", "P", "Ga", "Ga", "Ga", "Ga", "As", "As", "As", "As", "Ga", "Ga", "Ga", "Ga", "P", "P", "P", "P", "Ga", "Ga", "Ga", "Ga", "As", "As", "As", "As", "Ga", "Ga", "Ga", "Ga", "P", "P", "P", "P", "Ga", "Ga", "Ga", "Ga", "Ni", "As", "As", "As", "As", "Ni", "Ni", "Ni", "Ni", "Ni", "P", "Ni", "Ni", "Ni", "Ta", "Ta", "Ta", "Ni", "Ni", "Ni", "Ni", "Ni", "Ni", "Ta", "Ta", "Ta", "Ni", "Ni", "Ni", "Ni", "Ni", "Ni", "Ni", "Ni", "Ni", "Ta", "Ta", "Ta", "Ni", "Ni", "Ni", "Ni", "Ni", "Ni", "Ni", "Ni", "Ni"], "cartesian_positions_angstrom": [[-3.985, -2.779, -16.535], [-3.976, -0.146, -16.478], [-7.937, -5.372, -16.411], [-7.911, -2.766, -16.425], [-4.015, -5.395, -16.452], [-0.027, -0.175, -16.398], [-9.906, -6.693, -15.385], [-5.856, -1.448, -15.296], [-5.912, -4.011, -15.288], [-2.1, -1.501, -15.305], [-2.141, -4.053, -15.228], [-5.938, -6.694, -15.286], [-3.966, -2.763, -14.019], [-4.016, 0.026, -13.998], [-7.993, -2.746, -13.98], [-3.954, -5.475, -13.98], [-7.004, -5.394, -13.81], [-0.936, -0.165, -13.82], [-6.686, 0.131, -13.266], [-5.699, -1.784, -13.102], [-9.149, -5.589, -13.379], [-2.235, -3.673, -12.81], [-5.846, -3.899, -12.789], [-2.241, -1.434, -12.745], [-7.671, -7.95, -11.3], [-4.155, -4.001, -11.196], [-11.564, -7.896, -11.173], [-7.523, -3.961, -11.179], [-3.975, -2.001, -9.747], [-7.856, -5.966, -9.812], [-7.882, -1.998, -9.738], [-3.935, -5.94, -9.721], [-2.012, -1.99, -8.313], [-5.912, -1.972, -8.276], [-5.92, -5.929, -8.296], [-9.807, -5.917, -8.312], [-1.96, -3.95, -6.964], [-5.902, -3.951, -6.953], [-5.892, -0.004, -6.946], [-5.902, -7.886, -6.955], [-7.861, -3.931, -5.61], [-3.93, -3.931, -5.61], [-7.861, -7.862, -5.61], [0.0, 0.0, -5.61], [-7.861, -1.965, -4.171], [-3.93, -1.965, -4.171], [-7.861, -5.896, -4.171], [-3.93, -5.896, -4.171], [-1.965, -1.965, -2.731], [-5.896, -1.965, -2.731], [-9.826, -5.896, -2.731], [-5.896, -5.896, -2.731], [-1.965, -3.931, -1.39], [-5.896, -3.931, -1.39], [-5.896, 0.0, -1.39], [-5.896, -7.862, -1.39], [-7.861, -3.931, -0.048], [-3.93, -3.931, -0.048], [-7.861, -7.862, -0.048], [0.0, 0.0, -0.048], [-7.861, -1.965, 1.39], [-3.93, -1.965, 1.39], [-7.861, -5.896, 1.39], [-3.93, -5.896, 1.39], [-1.965, -1.965, 2.83], [-5.896, -1.965, 2.83], [-9.826, -5.896, 2.83], [-5.896, -5.896, 2.83], [-1.965, -3.931, 4.172], [-5.896, -3.931, 4.172], [-5.896, 0.0, 4.172], [-5.896, -7.862, 4.172], [-7.861, -3.931, 5.513], [-3.93, -3.931, 5.513], [-7.861, -7.862, 5.513], [0.0, 0.0, 5.513], [-7.857, -1.97, 6.965], [-3.902, -1.96, 6.942], [-7.866, -5.891, 6.963], [-3.923, -5.9, 6.943], [-5.859, -1.959, 8.372], [-5.878, -5.92, 8.384], [-9.84, -5.834, 8.415], [-1.962, -1.994, 8.428], [-9.739, -7.849, 9.694], [-5.991, -3.946, 9.698], [-1.875, -0.001, 9.755], [-2.246, -3.908, 9.788], [-8.045, -3.925, 10.822], [-7.726, -0.061, 11.054], [-7.792, -7.809, 11.046], [-5.098, -4.049, 11.879], [-2.671, -3.882, 11.972], [-7.63, -2.082, 12.441], [-7.742, -5.786, 12.441], [-3.757, -1.905, 12.578], [-3.497, -6.014, 12.647], [-5.707, -5.592, 13.642], [-5.686, -2.537, 13.705], [-1.715, -2.251, 13.742], [-9.643, -7.803, 13.858], [-9.549, -5.216, 13.824], [-5.695, -7.858, 14.179], [-3.666, -1.208, 14.908], [-3.843, -6.62, 14.944], [-7.625, -3.897, 14.842], [-3.706, -3.912, 14.804], [-7.534, -1.323, 15.059], [-7.755, -6.495, 15.067], [-5.675, -5.209, 16.173], [-5.642, -2.649, 16.177], [-1.773, -2.626, 16.199], [-9.664, -5.182, 16.218], [-9.611, -7.839, 16.294], [-5.689, -7.854, 16.329], [-7.648, -3.914, 17.359], [-3.735, -1.312, 17.439], [-3.713, -6.522, 17.47], [-3.729, -3.914, 17.369], [-7.658, -1.305, 17.499], [-7.636, -6.529, 17.498], [-1.752, -2.618, 18.674], [-9.617, -7.845, 18.707], [-5.683, -5.21, 18.664], [-9.615, -5.214, 18.667], [-5.685, -2.615, 18.661], [-5.676, -7.84, 18.73], [-7.647, -6.515, 19.945], [-3.721, -3.918, 19.889], [-7.648, -1.299, 19.954], [-3.726, -6.525, 19.969], [-7.645, -3.91, 19.929], [-3.714, -1.295, 19.891], [-9.613, -5.217, 21.107], [-5.696, -2.617, 21.142], [-5.661, -7.828, 21.162], [-9.62, -7.844, 21.145], [-5.678, -5.215, 21.153], [-1.745, -2.611, 21.163]]}}], "notes_on_the_results": {"notes": ["in cells 1 and 2 the two interfaces together are rich in the semiconductor's anions, as the search could choose among a face's endings and add atoms; a real contact with fewer to draw on could have another barrier", "in 1 of its 2 cells the two crystals have mixed, so the interface isn't abrupt: the barrier there is that of the mixed layer found, and not of the contact's own crystal and face, and the interface energy includes the heat of that reaction, as far as this thin cell and short search let it go", "the search could add or remove atoms at the chemical potentials given, as if from a reservoir, and the interface energy includes what that gained; had the two crystals been their only source, with pure elements left over or the alloy's proportions shifted, the same cells would give 1.34 J/m², or less if those elements reacted in turn", "along (001) this ordered alloy is a stack of pure planes, and the search tried only three of each face's four endings, so which parent compound's layer meets the contact, and a surplus of up to a plane, may come from that limit or from only a slight preference"]}, "run_times": ["structure search with the learned potential PET-MAD, 2 runs (139 atoms): 823 to 870 s each on 16 vCPUs (AMD EPYC).", "r²SCAN relaxation in our DFT code, 2 runs (139 atoms): 256 to 293 s each on 16 vCPUs (AMD EPYC).", "r²SCAN single point in our DFT code (139 atoms): 1,450 s on 16 vCPUs (AMD EPYC).", "r²SCAN single point in our DFT code (139 atoms): 259 s on 16 vCPUs (AMD EPYC)."]}